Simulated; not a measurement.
{"formula": "NdCuOTe", "space_group": "P4/nmm", "property": "band gap", "method": {"name": "HSE06, without phonons or spin–orbit coupling, but for the values that name the coupling", "program": "our DFT code", "known_error": "In our tests on 80 compounds of Cu or Ag, HSE06 missed the measured gap by 0.35 eV on average, and was usually too narrow."}, "notes": ["HSE06's band edges were sought on its k-mesh, at points where the ground state's bands lie at or near their edges, and where its own levels pointed to a narrower gap. So a place that symmetry doesn't fix is usually taken from those bands, and is only rough.", "Real 4f levels can lie within the gap, and absorb light below it.", "Coordinates of k are in the reciprocal axes of the conventional cell.", "The remaining notes are on the crystal's structure and ground state.", "Nd is calculated as trivalent, with its 4f electrons held in the core, so their moment and levels are left out. Its PAW file is pslibrary's, regenerated with an added f projector that was set by agreement with VASP.", "The ground state's values with spin–orbit coupling are our DFT code's without it, plus the changes that VASP finds in r²SCAN, since our DFT code can't add it with our PAW files that hold 4f electrons in the core."], "caution": "The crystal's structure or ground state is in some doubt; see the notes after the results.", "structure": {"origin_choice": 2, "cell": {"a": 4.111, "c": 9.396}, "sites": [["Nd", "2c", 0.25, 0.25, 0.3771], ["Cu", "2a", 0.75, 0.25, 0], ["O", "2b", 0.75, 0.25, 0.5], ["Te", "2c", 0.25, 0.25, 0.8223]], "relaxed_in": "r²SCAN", "starting_structure": "a calculated one from the Materials Project"}, "values": {"band_gap_eV": 2.23, "gap_type": "indirect", "valence_top_at": "Γ", "conduction_bottom_at": "near k = (0.39, 0.39, 0.05)", "least_direct_gap_eV": 2.58, "least_direct_gap_at": "Γ", "band_gap_with_spin_orbit_eV": 2.01, "least_direct_gap_with_spin_orbit_eV": 2.39}, "measured": ["The measured band gap is 2.26 eV, at 293 K, by optical absorption, on a single crystal, taken here to be of the form with space group P4/nmm (Liu et al., Journal of Solid State Chemistry, 2007). The calculation holds the 4f electrons of Nd in the core, and so leaves out their levels, which may set a measured gap.", "A measured gap includes the effects of vibrations and of spin–orbit coupling, which usually narrow it, and an optical one is lower again by the exciton's binding. Where the gap is indirect, a value that isn't said to be direct or indirect may be the lowest direct gap."], "ground_state": {"method": "r²SCAN", "program": "our DFT code", "energy_above_hull_meV_per_atom": 23, "band_gap_eV": 1.69, "band_gap_with_spin_orbit_eV": 1.47, "magnetic_order_without_4f_moments": "none"}, "notes_on_the_results": {"notes": ["The gap with spin–orbit coupling is HSE06's, less the 0.22 eV that the coupling takes from the gap in VASP's r²SCAN on this structure. That is only an estimate, and may be too wide, since VASP's band edges weren't searched for. The least direct gap with it is estimated in the same way. The coupling can't be added in our DFT code, since our PAW files with 4f electrons in the core are only scalar-relativistic.", "The remaining notes are on the crystal's structure and ground state.", "The ground state's band edges weren't searched for again with spin–orbit coupling, so its gap with that may be too wide."]}, "run_times": {"this_property": ["Our DFT code, HSE06 single point with band energies (8 atoms, 64 k-points, bands at 1 k-point): 38 s on 16 vCPUs (AMD EPYC)."]}}